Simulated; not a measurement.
{"defect": "a vacancy of O", "passivant": "F", "place": "0.6 Å into the amorphous SiO₂ from interface 1, monoclinic HfO₂(001) under amorphous SiO₂", "stack": "monoclinic HfO₂(001) on amorphous SiO₂", "series": ["the passivants of one O vacancy (at O266, a vacancy of O) in a stack of monoclinic HfO₂(001) on amorphous SiO₂, by the passivant", "F at the O vacancy of amorphous SiO₂ in a stack of monoclinic HfO₂(001) on amorphous SiO₂, by its depth at interface 1, monoclinic HfO₂(001) under amorphous SiO₂"], "model": "The clean cell has 267 atoms and is 11.5 × 11.6 Å in the plane. It repeats 13 Å of monoclinic HfO₂ and 14 Å of amorphous SiO₂, with no vacuum. The periodic stack has 13 Å of monoclinic HfO₂(001), at its own lattice, and 14 Å of amorphous SiO₂, with two abrupt interfaces and no hydrogen. The glass was melted and quenched between the crystal's faces, with springs to keep the crystal whole, on the learned potential NEP89, and then annealed on the learned potential PET-MAD, while a restraint kept the layers from polarising along the normal. This one was chosen from 8 that r²SCAN relaxed, by their energies, gaps, built-in fields and odd coordinations. r²SCAN aged it by keeping whichever of 377 local disturbances lowered it, and relaxed its atoms and its period. It is one model of many possible local structures.", "method": "Plane-wave PAW DFT in our DFT code, with waves that fade out about a cutoff of 510 eV and end at 561, the one k-point (¼, ¼, ¼) and 0.01 eV of Gaussian smearing. The meta-GGA r²SCAN and the screened hybrid HSE06 each relaxed all the atoms, at a fixed lattice. The learned potential PET-MAD, which knows no charge, relaxed 40 starts of the bare defect and 44 with the passivant, and proposed their forms. Rough neutral single points, and then the relaxed states' orbitals, suggested which charges could be stable with the Fermi level between about -0.5 and 6.9 eV on HSE06's scale below. No charge past ±4 was tried, nor past ±2 in a cell that differs from the clean one only by an O atom or an added H. r²SCAN relaxed the likeliest forms, and any that were built by rule, with the charge +2, +1, 0, −1 or −2 when bare and +3, +2, +1, 0 or −1 with the passivant. In each charge that the bare defect or the passivated one held, it also relaxed any new form among the lowest two that another learned potential found from those forms and 32 or more distortions. For the bare and the passivated defect that search had two rounds, whose starts and forms are counted together, repeats included. The second had more and other distortions, and handed up to twice as many forms to r²SCAN. HSE06 relaxed the lowest of them, and further starts. Each charge's lowest state was then solved again with a free spin and a search for lower electronic states. A charge counts only if it stays at the defect, and its periodic images are removed by this study's own solution of Komsa and Pasquarello's model for layered dielectrics. The single points are only of the charges that HSE06 holds. So small a cell can't show a shallow level. A layer's band edges are calculated apart, in the same functional on a k-mesh, and lined up by the potential at its inner atoms. They are the bulk material's, and lack a thin layer's confinement, though a monolayer's are those of the lone sheet. A crystal's have r²SCAN's shift from spin–orbit coupling, which nothing else has, and a glass's lie in the tails of its bands. No energy has vibrations or temperature.", "known_errors": "Against 10 measured activation energies of H₂'s reaction with dangling bonds and of the H's loss, with zero-point terms, HSE06 was 0.35 eV off on average (16% of their size). That missed our marks, but beat predicting no change between like cases. The others' mean misses were: HISS 0.36 eV (17%), r²SCAN 0.39 eV (18%). At the Si and Ge of a channel, its barriers counted from H₂ in the gas were on average 0.33 eV too low (21%), and its energies to free an H atom 0.48 eV too high (18%). Some of the measured barriers count from H₂ dissolved in the oxide, which could move that first error by 0.1 eV (6%) either way. Those are all in Si, SiGe, SiC or SiO₂, and no other material's, passivant's or step's energy was checked. r²SCAN's anharmonic X–H stretches were on average 2.6% from 12 measured ones, some of them on free surfaces. That failed our check, as it did no better between like cases than predicting no change. Against 10 measured levels of dangling bonds at Si and SiC under SiO₂, HSE06 was 0.58 eV off on average (28% of the gap). That failed our check, as it did no better between like cases than predicting no change. On Si its +1/0 levels were on average 0.31 eV too low (28%), and its 0/−1 levels 0.13 eV too high (12%). On SiC those of a C adatom over a second-layer C, which may not be the measured centre, were 2.01 eV too high (62%). Against 46 measured levels of main-group defects in bulk crystals, placed in the middle of such stacks' channels, HSE06 gave a value for 43, and was 0.13 eV off on average (7% of the gap). That missed our marks, but beat predicting no change between like cases. Against 24 measured levels of transition metals placed likewise, HSE06 was 0.18 eV off on average (13% of the gap). That passed our check. Against 9 measured levels in insulators, which are less surely assigned, HSE06 gave a value for 7, and was 0.54 eV off on average (8% of the insulator's calculated gap), mostly too low. That missed our marks, but beat predicting no change between like cases. Against 36 measured valence offsets at insulators, HSE06 was 0.73 eV off on average (36% of their size), mostly too low. That missed our marks, but beat predicting no change between like cases. HSE06's isotropic hyperfine couplings were a median of 22% from 9 measured ones. That missed our marks, but beat predicting no change between like cases. This stack's HSE06 barrier for holes from monoclinic HfO₂ into amorphous SiO₂, as a mean over its interfaces, is 0.44 eV (43%) under the median of 2 laboratories' measurements. A 4×4 k-mesh moved r²SCAN's formation energies of seven defects by up to 0.03 eV (about 1%) in a stack on Si that is 12 Å wide, and a Si vacancy's by 0.18 eV (about 5%) in one of 11 Å. The search for forms had one round unless the method says two, and it can miss a lower one, above all in a glass. After one round, a harder search put some charge over 0.1 eV lower in r²SCAN in 18 of 70 random defects, by 0.55 eV on average (19% of those formation energies) and up to 1.3. After two, a third round did so in 8 of 50 others, by 0.47 eV on average (23% of those formation energies) and up to 1.0. A state with fewer than two unpaired electrons had our DFT code's light search for lower electronic states, and its standard one lowered none of 180 such states. In 139 defects, VASP's r²SCAN levels on the same structures differed by 0.02 eV on average (0.8% of the first layer's HSE06 gap). In 73 cases drawn at random, a wider search from another seed found a passivated form over 0.1 eV lower in r²SCAN for 21, by up to 3.44 eV (74% of its binding energy). In 69 cases, VASP's r²SCAN binding energy on the same structures differed by 0.03 eV on average (0.5%).", "notes": ["The lone interstitial: In HSE06's charge −1 it brings the new bond Si167–F268. Charge +1 is lower in part of the gap, with holes in a new bond between two of the stack's anions beside the F.", "Bare: In charge −1 the atoms ended in different forms in HSE06 and r²SCAN, so part of their difference is one of structure.", "Bare: The defect may have further levels in its own layer's wider gap, since a charge whose orbital lies in the bands of monoclinic HfO₂ can't be kept on it here.", "Bare: At a level outside the gap of monoclinic HfO₂, one of the two charges would in time give its carrier to those bands. It stays at the defect here, since this thin cell's gap is wider or its own atoms hold it.", "With the passivant: In HSE06 these atoms have left their sites in the clean stack, by up to 2.5 Å: in charge −1, F268 and Si166. The energies and levels of such a charge include that rearrangement.", "With the passivant: The defect may have further levels in its own layer's wider gap, since a charge whose orbital lies in the bands of monoclinic HfO₂ can't be kept on it here.", "With the passivant: In charge −1 it lies 1.7 Å into the amorphous SiO₂ from interface 1, monoclinic HfO₂(001) under amorphous SiO₂."], "conventions": "Edges, levels and orbitals count from each functional's own valence edge of monoclinic HfO₂, where that layer comes nearest to the bare defect, though a lone interstitial inside that layer counts from the edge at its own place. A built-in field makes that edge vary with depth, which moves any energy that changes the charge. A binding energy is what it takes to remove the passivant, and a reaction energy is negative where passivation gives energy off. An energy at an edge or at mid-gap has the Fermi level there in monoclinic HfO₂, and each defect in its lowest held charge. Atoms keep their numbers in the clean stack, added ones follow those, and z runs across the layers. Each near atom is at its periodic image nearest the defect, so a bond may cross the cell's edge. An IAO charge is an atom's charge in our DFT code's intrinsic atomic orbitals.", "band_edges_eV": {"HSE06": {"monoclinic HfO₂": {"valence": 0.0, "conduction": 5.68}, "amorphous SiO₂": {"valence": -0.54, "conduction": 6.93}}, "HISS": {"monoclinic HfO₂": {"valence": 0.0, "conduction": 6.51}, "amorphous SiO₂": {"valence": -0.62, "conduction": 7.92}}, "TASK": {"monoclinic HfO₂": {"valence": 0.0, "conduction": 5.51}, "amorphous SiO₂": {"valence": -0.47, "conduction": 8.03}}, "r²SCAN": {"monoclinic HfO₂": {"valence": 0.0, "conduction": 4.58}, "amorphous SiO₂": {"valence": -0.45, "conduction": 5.92}}, "G₀W₀ from HSE06, in the bulk crystal, on HSE06's scale, with no like correction to the defect's levels": {"known_error": "G₀W₀'s edges aren't shown to be better than the hybrids'. It has no vertex terms or vibrations, its gap of Si is 1.41 eV, or 26% over the 1.12 measured at room temperature, and a start from r²SCAN made seven crystals' gaps 6 to 15% narrower.", "monoclinic HfO₂": {"valence": -0.84, "conduction": 5.76}}}, "binding_energy_eV": {"against a free F atom": {"with both in charge +1": {"HSE06": 6.7, "HISS": 6.92, "r²SCAN": 6.95}, "with both in charge 0": {"HSE06": 4.71, "HISS": 4.86, "r²SCAN": 5.07}, "with both in charge −1": {"HSE06": 5.61, "HISS": 5.62, "r²SCAN": 5.81}, "at the valence edge": {"HSE06": 1.83, "HISS": 1.36, "r²SCAN": 2.89}, "at mid-gap": {"HSE06": 4.67, "HISS": 4.62, "r²SCAN": 5.18}, "at the conduction edge": {"HSE06": 5.61, "HISS": 5.62, "r²SCAN": 5.65}}, "against interstitial F, as found at one place 4.7 Å into the amorphous SiO₂": {"at the valence edge, with that as the fluoride ion": {"HSE06": 2.52, "r²SCAN": 2.49}, "at mid-gap, with that as the fluoride ion": {"HSE06": 2.52, "r²SCAN": 2.49}, "at the conduction edge, with that as the fluoride ion": {"HSE06": 0.61, "r²SCAN": 0.67}, "at the valence edge, with that in its lowest charge, which in HSE06 is +1": {"HSE06": 0.68, "r²SCAN": 1.77}}}, "reaction_energy_at_mid-gap_eV": {"exchanging atoms with F₂ molecules": {"HSE06": -3.9, "HISS": -3.97, "r²SCAN": -4.33}, "from HF, giving off 1/2 H₂": {"HSE06": -0.99, "HISS": -0.93, "r²SCAN": -1.51}}, "effect on the gap of monoclinic HfO₂": {"bare, it has a deep level in the gap; with the passivant, it has a deep level in the gap": ["HSE06", "HISS", "TASK", "r²SCAN"]}, "lowest_held_charges_as_the_Fermi_level_rises_through_that_gap": {"bare": {"HSE06": ["+2", "0", "−1"], "HISS": ["+2", "0", "−1"], "TASK": ["+2", "0", "−1"], "r²SCAN": ["+2", "0"]}, "passivated": {"HSE06": ["+1", "−1"], "HISS": ["+1", "−1"], "TASK": ["+1", "−1"], "r²SCAN": ["+1", "−1"]}}, "charge_transition_levels_eV": {"bare": {"+2/+1, which are never the lowest together in HSE06": {"HSE06": 4.87, "HISS": 5.56, "TASK": 4.56, "r²SCAN": 4.06}, "+2/0": {"HSE06": 4.13, "HISS": 4.78, "TASK": 3.74, "r²SCAN": 3.35}, "+1/0, which are never the lowest together in HSE06": {"HSE06": 3.39, "HISS": 4.01, "TASK": 2.92, "r²SCAN": 2.63}, "0/−1": {"HSE06": 5.54, "HISS": 6.17, "TASK": 4.99, "r²SCAN": 4.74}, "−1/−2": {"HSE06": 5.95, "HISS": 6.9, "TASK": 5.88, "r²SCAN": 5.08}}, "passivated": {"+1/0, which are never the lowest together in HSE06": {"HSE06": 5.38, "HISS": 6.07, "TASK": 5.03, "r²SCAN": 4.51}, "+1/−1": {"HSE06": 5.01, "HISS": 5.74, "TASK": 4.41, "r²SCAN": 4.25}, "0/−1, which are never the lowest together in HSE06": {"HSE06": 4.64, "HISS": 5.41, "TASK": 3.79, "r²SCAN": 4.0}}}, "agreement_of_the_functionals": {"spread_of_the_binding_energy_at_mid-gap": "0.56 eV, or 12% of HSE06's binding energy", "all_give_the_reaction_with_the_elements_one_sign": true}, "bare_at_mid-gap_in_HSE06": [{"charge": "+2", "net_spin_moment_mu_B": 0, "atoms": [{"atom": "Si166", "bonds_angstrom": {"O265": 1.613, "O260": 1.622, "O245": 1.633, "O138": 1.652}, "bond_angles_degrees": [94.6, 99.0, 101.4, 109.1, 119.2, 129.1], "iao_charge": 1.76, "iao_charge_in_the_clean_stack": 1.76}, {"atom": "Hf50", "bonds_angstrom": {"O130": 1.987, "O111": 2.028, "O104": 2.117, "O135": 2.12, "O133": 2.19, "O255": 2.238}, "iao_charge": 1.63, "iao_charge_in_the_clean_stack": 1.61}], "distances_across_the_defect_angstrom": {"Si166–Hf50": 4.31}, "new_bonds_angstrom": {"Si166–O245": 1.63}, "largest_move_of_a_host_atom_angstrom": {"within 5 Å": 1.0, "beyond": 0.42}, "localised_orbitals": [{"eV": 5.43, "spin": "both", "filling": 0.0, "share_on_the_near_atoms": 0.51, "largest_shares": {"Hf50": 0.24, "Hf43": 0.12, "Hf41": 0.05}}], "included_correction_for_periodic_images_eV": 0.28}], "passivated_in_HSE06": [{"charge": "+1", "net_spin_moment_mu_B": 0, "atoms": [{"atom": "F268", "bonds_angstrom": {"Si166": 1.854, "Hf50": 2.137}, "bond_angles_degrees": [141.9], "iao_charge": -0.49}], "new_bonds_angstrom": {"Hf50–F268": 2.14, "Si166–O245": 1.77, "Si166–F268": 1.85}, "largest_move_of_a_host_atom_angstrom": {"within 5 Å": 0.66, "beyond": 0.32}, "included_correction_for_periodic_images_eV": 0.07, "near_atoms_angstrom": {"F268": [-0.29, 0.12, -0.08], "Hf50": [1.06, -0.16, -1.71], "Si166": [-1.81, 1.07, 0.4], "O260": [-1.43, 0.53, 1.91], "O255": [0.97, 2.03, -1.11], "O130": [-0.7, -0.89, -2.41], "O133": [2.74, 0.55, -0.39], "O265": [-2.73, 0.24, -0.67], "O138": [-1.47, 2.32, -0.68], "O135": [2.03, -1.87, -0.87], "Si157": [2.24, 2.07, -0.11], "O194": [1.86, 2.61, 1.36], "Hf41": [-2.74, -1.16, -2.11], "Si171": [3.5, -1.69, -0.17], "Si160": [-1.46, 1.01, 3.47], "O142": [3.39, -1.37, 1.36], "O227": [-2.29, -3.13, -0.94]}}, {"charge": "0", "net_spin_moment_mu_B": 1, "atoms": [{"atom": "F268", "bonds_angstrom": {"Si166": 1.659, "Hf50": 2.229}, "bond_angles_degrees": [131.0], "iao_charge": -0.48}, {"atom": "Hf43", "bonds_angstrom": {"O93": 2.074, "O129": 2.097, "O111": 2.179, "O133": 2.241, "O253": 2.266, "O108": 2.37, "O141": 2.394}, "iao_charge": 1.45, "iao_charge_in_the_clean_stack": 1.63}, {"atom": "Hf50", "bonds_angstrom": {"O111": 2.058, "O130": 2.111, "O135": 2.167, "O104": 2.174, "O133": 2.189, "F268": 2.229, "O255": 2.345}, "iao_charge": 1.46, "iao_charge_in_the_clean_stack": 1.61}], "new_bonds_angstrom": {"Hf50–F268": 2.23, "Si166–F268": 1.66}, "largest_move_of_a_host_atom_angstrom": {"within 5 Å": 0.2, "beyond": 0.1}, "hirshfeld_spins": {"Hf43": 0.35, "Hf50": 0.3}, "hyperfine_couplings_MHz": [{"atom": "Hf43", "isotope": "Hf-177", "isotropic": -34.3, "principal_values": [-46.3, -37.1, -19.6]}, {"atom": "Hf50", "isotope": "Hf-177", "isotropic": -15.2, "principal_values": [-24.8, -19.7, -0.9]}, {"atom": "O111", "isotope": "O-17", "isotropic": -1.9, "principal_values": [-15.2, 3.9, 5.6]}, {"atom": "F268", "isotope": "F-19", "isotropic": 3.0, "principal_values": [-3.6, -2.4, 14.8]}], "localised_orbitals": [{"eV": 4.43, "spin": "up", "filling": 1.0, "share_on_the_near_atoms": 0.36, "largest_shares": {"Hf43": 0.28, "Hf50": 0.24, "O111": 0.09, "O253": 0.06}}], "included_correction_for_periodic_images_eV": 0.0}, {"charge": "−1", "net_spin_moment_mu_B": 0, "atoms": [{"atom": "F268", "bonds_angstrom": {"Si166": 1.62}, "iao_charge": -0.57}, {"atom": "Hf47", "bonds_angstrom": {"O138": 1.934, "O241": 1.941, "O245": 1.986, "O129": 2.177, "O117": 2.485, "O105": 2.503}, "iao_charge": 1.58, "iao_charge_in_the_clean_stack": 1.64}, {"atom": "O265", "bonds_angstrom": {"Si166": 1.659, "Hf41": 1.968}, "bond_angles_degrees": [128.9], "iao_charge": -0.83, "iao_charge_in_the_clean_stack": -0.84}, {"atom": "O138", "bonds_angstrom": {"Hf47": 1.934, "Hf45": 1.94}, "bond_angles_degrees": [119.9], "iao_charge": -0.72, "iao_charge_in_the_clean_stack": -0.86}, {"atom": "Si166", "bonds_angstrom": {"F268": 1.62, "O260": 1.651, "O265": 1.659, "Hf50": 2.81}, "bond_angles_degrees": [96.9, 97.7, 103.9, 110.4, 112.1, 133.2], "iao_charge": 1.18, "iao_charge_in_the_clean_stack": 1.76}], "new_bonds_angstrom": {"Si166–F268": 1.62}, "broken_bonds_angstrom": {"Hf47–O265": 3.22, "O138–Si166": 3.44}, "largest_move_of_a_host_atom_angstrom": {"within 5 Å": 1.56, "beyond": 0.37}, "localised_orbitals": [{"eV": 2.71, "spin": "both", "filling": 1.0, "share_on_the_near_atoms": 0.89, "largest_shares": {"Si166": 0.43, "Hf50": 0.17, "O265": 0.12}}], "included_correction_for_periodic_images_eV": 0.07}], "higher_forms_with_the_passivant": {"charge +1": {"HSE06": [{"eV_higher": 0.2, "net_spin_moment_mu_B": 0, "new_bonds_angstrom": {"Hf50–F268": 2.19, "Si166–F268": 1.68}}], "r²SCAN": [{"eV_higher": 0.16, "net_spin_moment_mu_B": 0, "new_bonds_angstrom": {"Hf50–F268": 2.19, "Si166–F268": 1.68}}]}, "charge 0": {"r²SCAN": [{"eV_higher": 0.27, "net_spin_moment_mu_B": 1, "new_bonds_angstrom": {"Hf50–F268": 1.92, "Si166–O245": 1.69}, "broken_bonds_angstrom": {"Hf47–O265": 3.44}}, {"eV_higher": 1.2, "net_spin_moment_mu_B": 1, "new_bonds_angstrom": {"Si166–F268": 1.58}, "broken_bonds_angstrom": {"Hf47–O265": 3.34, "O138–Si166": 3.52}}]}, "charge −1": {"HSE06": [{"eV_higher": 0.19, "net_spin_moment_mu_B": 0, "new_bonds_angstrom": {"Hf50–F268": 1.94}, "broken_bonds_angstrom": {"Hf50–O104": 2.98}}], "r²SCAN": [{"eV_higher": 0.13, "net_spin_moment_mu_B": 0, "new_bonds_angstrom": {"Hf50–F268": 1.94}, "broken_bonds_angstrom": {"Hf50–O104": 2.99}}, {"eV_higher": 0.66, "net_spin_moment_mu_B": 0, "new_bonds_angstrom": {"Hf50–F268": 2.26, "Si166–F268": 1.65}}]}}, "charges_tried_and_not_held_with_the_passivant": {"r²SCAN": {"+3": "a hole lay in the stack's own filled states, wholly or in part", "+2": "a hole lay in the stack's own filled states, wholly or in part"}}, "run_times": ["r²SCAN relaxation in our DFT code, 79 runs (266 to 268 atoms): 128 to 2,858 s each on 16 vCPUs (AMD EPYC, AMD EPYC 9755, AMD EPYC 9R45, Intel Xeon, Intel Xeon 6975P-C).", "search of the defect's forms with the learned potential PET-MAD, 6 runs (266 to 268 atoms): 205 to 581 s each on 16 vCPUs (AMD EPYC, Intel Xeon).", "r²SCAN single point with a search for lower states in our DFT code, 13 runs (266 to 268 atoms): 174 to 846 s each on 32 vCPUs (AMD EPYC, Intel Xeon).", "r²SCAN rough single points on the proposed forms in our DFT code, 13 runs (266 to 268 atoms): 62 to 587 s each on 16 vCPUs (AMD EPYC, Intel Xeon, Intel Xeon 6975P-C, Intel Xeon Platinum 8488C).", "relaxations with a learned potential, and not DFT, 22 runs (266 to 268 atoms): 4 to 19 s each on one shared H100.", "HSE06 relaxation in our DFT code, 16 runs (266 to 268 atoms): 269 to 2,197 s each on 32 vCPUs (AMD EPYC, Intel Xeon).", "HSE06 single point with a search for lower states in our DFT code (267 atoms): 61 s on one H200.", "HSE06 single point with a search for lower states in our DFT code, 8 runs (266 to 267 atoms): 1,351 to 4,863 s each on 32 vCPUs (AMD EPYC, AMD EPYC 9755, Intel Xeon).", "HISS single point with a search for lower states in our DFT code, 8 runs (266 to 267 atoms): 1,372 to 3,909 s each on 32 vCPUs (AMD EPYC, AMD EPYC 9755, Intel Xeon).", "HISS single point with a search for lower states in our DFT code (267 atoms): 89 s on one H200.", "TASK single point with a search for lower states in our DFT code, 8 runs (266 to 267 atoms): 205 to 895 s each on 32 vCPUs (AMD EPYC, AMD EPYC 9755, Intel Xeon).", "TASK single point with a search for lower states in our DFT code (267 atoms): 20 s on one H200.", "HSE06 relaxation in our DFT code, 2 runs (268 atoms): 24 to 131 s each on one H100.", "HSE06 single point with a search for lower states in our DFT code, 3 runs (268 atoms): 65 to 84 s each on one H100.", "r²SCAN relaxation in our DFT code (267 atoms): 16 s on one H100."]}